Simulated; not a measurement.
{"material": "amorphous Lu₀.₈Si₀.₂O₀.₉₇N₀.₄₂ on GaN", "family": "amorphous insulators on GaN and silicon carbide", "design": {"channel": "GaN", "host": "Lu", "guest": "Si", "share": 0.2, "nitrogen": 0.3}, "what": "one periodic stack of amorphous Lu₀.₈Si₀.₂O₀.₉₇N₀.₄₂ and GaN(0001), with two interfaces", "formula": "Ga120Lu38H18N142O51Si9", "method": "Quenched from the melt with the learned potential PET-MAD, and partly relaxed in r²SCAN with the channel's inner planes held. The barriers use this stack's line-up, HSE06 edges for the channel, and dielectric-dependent PBE0 edges for the vibrating glass. The channel is two mirrored halves, whose backs are capped with hydrogen and face each other across a gap.", "check_against_measurements": {"summary": "Barriers for holes were compared with 18 photoemission values from three groups, mostly of simple oxides on GaN. A change of insulator within one group's values was 0.63 eV off, against 1.03 eV for predicting no change, but among the metal oxides alone it was hardly better than predicting no change. Barriers for electrons failed the same check (1.6 eV off, no better than no change), and oxynitrides, the interface's own dipole and the other properties are unchecked.", "properties": {"barrier for holes": {"bar": "missed, with an error in a change of 0.63 eV, where 0.5 was allowed and predicting no change gives 1.03", "least_change_taken_as_resolved": "0.65 eV"}}, "failed": {"barrier for electrons": "an error in a change of 1.63 eV, against a bar of 0.50 and 1.60 for predicting no change"}}, "known_limit": "Against 12 measured cases on GaN and SiC, ten of this method's conduction edges were within about 0.8 eV, as often high as low. MgO's was about 3 eV too low, and that of an oxide of Al and Ti 1.5 eV too high. So a change in the barrier for electrons between insulators was no better than predicting none.", "caveats": ["By our own rule, a cell is partly crystallised if its cations' strongest Bragg peak is over half a perfect crystal's. Glassy ones have 0.15 to 0.4 of it, and some lie between.", "The hybrid's gaps of these glasses can miss those of real films by about 2 eV either way. Silica's is 9.9 eV against a measured 8.9 (Afanas'ev and Stesmans, 2000), and MgO's barriers on GaN are 2.3 eV for holes and 0.1 for electrons, against a measured 1.2 and 2.8 (Supardan and colleagues, 2019)."], "quench_ps": 13.8, "partly_crystallised": false, "strongest_bragg_peak_of_the_cations": 0.24, "barriers_ev": {"electrons": 1.12, "holes": -0.083}, "r2scan_gap_at_one_k_point_ev": 1.18, "largest_force_left_ev_angstrom": 0.087, "structure_from_learned_potential": {"lattice_angstrom": [[9.567, 5.524, 0.0], [-9.567, 5.524, 0.0], [0.0, 0.0, 46.527]], "sites_fractional": [["Ga", 0.0331, 0.5046, 0.6004], ["Ga", 0.1715, 0.8374, 0.6017], ["Ga", 0.0019, 0.0126, 0.605], ["Ga", 0.1717, 0.3515, 0.6022], ["Ga", 0.3232, 0.6541, 0.6016], ["Ga", 0.3351, 0.1641, 0.6053], ["Ga", 0.501, 0.5015, 0.6054], ["Ga", 0.6693, 0.8252, 0.6007], ["Ga", 0.5183, 0.0019, 0.6062], ["Ga", 0.6662, 0.3328, 0.6066], ["Ga", 0.8377, 0.6746, 0.6005], ["Ga", 0.8365, 0.1852, 0.6028], ["N", 0.1739, 0.6782, 0.586], ["N", 0.3437, 0.0021, 0.5906], ["N", 0.172, 0.1765, 0.5916], ["N", 0.3434, 0.5019, 0.5868], ["N", 0.4988, 0.8257, 0.5907], ["N", 0.5038, 0.3344, 0.5916], ["N", 0.6682, 0.6579, 0.5873], ["N", 0.8325, 0.0095, 0.5906], ["N", 0.6672, 0.1739, 0.5891], ["N", 0.8474, 0.5042, 0.5965], ["N", 0.0027, 0.8428, 0.5904], ["N", 0.0019, 0.3316, 0.5857], ["Ga", 0.1683, 0.6688, 0.5453], ["Ga", 0.3361, 0.0011, 0.5482], ["Ga", 0.1681, 0.1686, 0.5483], ["Ga", 0.335, 0.5001, 0.5461], ["Ga", 0.499, 0.8326, 0.5478], ["Ga", 0.5, 0.3336, 0.5486], ["Ga", 0.665, 0.6646, 0.5461], ["Ga", 0.834, 0.0023, 0.5478], ["Ga", 0.666, 0.167, 0.5474], ["Ga", 0.8343, 0.4991, 0.5472], ["Ga", 0.0013, 0.8358, 0.5472], ["Ga", 0.9999, 0.3317, 0.5452], ["N", 0.0, 0.5, 0.5335], ["N", 0.1667, 0.8333, 0.5335], ["N", 0.0, 0.0, 0.5335], ["N", 0.1667, 0.3333, 0.5335], ["N", 0.3333, 0.6667, 0.5335], ["N", 0.3333, 0.1667, 0.5335], ["N", 0.5, 0.5, 0.5335], ["N", 0.6667, 0.8333, 0.5335], ["N", 0.5, 0.0, 0.5335], ["N", 0.6667, 0.3333, 0.5335], ["N", 0.8333, 0.6667, 0.5335], ["N", 0.8333, 0.1667, 0.5335], ["Ga", 0.0, 0.5, 0.4914], ["Ga", 0.1667, 0.8333, 0.4914], ["Ga", 0.0, 0.0, 0.4914], ["Ga", 0.1667, 0.3333, 0.4914], ["Ga", 0.3333, 0.6667, 0.4914], ["Ga", 0.3333, 0.1667, 0.4914], ["Ga", 0.5, 0.5, 0.4914], ["Ga", 0.6667, 0.8333, 0.4914], ["Ga", 0.5, 0.0, 0.4914], ["Ga", 0.6667, 0.3333, 0.4914], ["Ga", 0.8333, 0.6667, 0.4914], ["Ga", 0.8333, 0.1667, 0.4914], ["N", 0.1667, 0.6667, 0.4776], ["N", 0.3333, 1.0, 0.4776], ["N", 0.1667, 0.1667, 0.4776], ["N", 0.3333, 0.5, 0.4776], ["N", 0.5, 0.8333, 0.4776], ["N", 0.5, 0.3333, 0.4776], ["N", 0.6667, 0.6667, 0.4776], ["N", 0.8333, 1.0, 0.4776], ["N", 0.6667, 0.1667, 0.4776], ["N", 0.8333, 0.5, 0.4776], ["N", 0.0, 0.8333, 0.4776], ["N", 1.0, 0.3333, 0.4776], ["Ga", 0.1667, 0.6667, 0.4356], ["Ga", 0.3333, 1.0, 0.4356], ["Ga", 0.1667, 0.1667, 0.4356], ["Ga", 0.3333, 0.5, 0.4356], ["Ga", 0.5, 0.8333, 0.4356], ["Ga", 0.5, 0.3333, 0.4356], ["Ga", 0.6667, 0.6667, 0.4356], ["Ga", 0.8333, 1.0, 0.4356], ["Ga", 0.6667, 0.1667, 0.4356], ["Ga", 0.8333, 0.5, 0.4356], ["Ga", 0.0, 0.8333, 0.4356], ["Ga", 1.0, 0.3333, 0.4356], ["N", 0.0, 0.5, 0.4218], ["N", 0.1667, 0.8333, 0.4218], ["N", 0.0, 0.0, 0.4218], ["N", 0.1667, 0.3333, 0.4218], ["N", 0.3333, 0.6667, 0.4218], ["N", 0.3333, 0.1667, 0.4218], ["N", 0.5, 0.5, 0.4218], ["N", 0.6667, 0.8333, 0.4218], ["N", 0.5, 0.0, 0.4218], ["N", 0.6667, 0.3333, 0.4218], ["N", 0.8333, 0.6667, 0.4218], ["N", 0.8333, 0.1667, 0.4218], ["Ga", 0.0, 0.5, 0.3798], ["Ga", 0.1667, 0.8333, 0.3798], ["Ga", 0.0, 0.0, 0.3798], ["Ga", 0.1667, 0.3333, 0.3798], ["Ga", 0.3333, 0.6667, 0.3798], ["Ga", 0.3333, 0.1667, 0.3798], ["Ga", 0.5, 0.5, 0.3798], ["Ga", 0.6667, 0.8333, 0.3798], ["Ga", 0.5, 0.0, 0.3798], ["Ga", 0.6667, 0.3333, 0.3798], ["Ga", 0.8333, 0.6667, 0.3798], ["Ga", 0.8333, 0.1667, 0.3798], ["N", 0.1667, 0.6667, 0.366], ["N", 0.3333, 1.0, 0.366], ["N", 0.1667, 0.1667, 0.366], ["N", 0.3333, 0.5, 0.366], ["N", 0.5, 0.8333, 0.366], ["N", 0.5, 0.3333, 0.366], ["N", 0.6667, 0.6667, 0.366], ["N", 0.8333, 1.0, 0.366], ["N", 0.6667, 0.1667, 0.366], ["N", 0.8333, 0.5, 0.366], ["N", 0.0, 0.8333, 0.366], ["N", 1.0, 0.3333, 0.366], ["H", 0.3333, 1.0, 0.3441], ["H", 0.1667, 0.1667, 0.3441], ["H", 0.3333, 0.5, 0.3441], ["H", 0.5, 0.8333, 0.3441], ["H", 0.6667, 0.6667, 0.3441], ["H", 0.6667, 0.1667, 0.3441], ["H", 0.8333, 0.5, 0.3441], ["H", 0.0, 0.8333, 0.3441], ["H", 1.0, 0.3333, 0.3441], ["Ga", 0.9943, 0.5053, 0.9979], ["Ga", 0.17, 0.845, 0.9993], ["Ga", 0.9951, 0.0019, 0.0086], ["Ga", 0.1649, 0.339, 0.0078], ["Ga", 0.3265, 0.6709, 0.9966], ["Ga", 0.3308, 0.1765, 0.002], ["Ga", 0.5029, 0.5058, 0.9963], ["Ga", 0.6674, 0.8362, 0.9981], ["Ga", 0.5034, 0.0004, 0.9962], ["Ga", 0.6493, 0.3207, 0.0018], ["Ga", 0.8292, 0.6687, 0.0019], ["Ga", 0.8341, 0.1736, 0.9966], ["N", 0.1615, 0.671, 0.0122], ["N", 0.3391, 0.0094, 0.0128], ["N", 0.1609, 0.1699, 0.0161], ["N", 0.3328, 0.506, 0.0124], ["N", 0.4961, 0.8314, 0.0123], ["N", 0.4941, 0.3409, 0.0153], ["N", 0.664, 0.6708, 0.014], ["N", 0.8304, 0.0052, 0.0143], ["N", 0.6661, 0.1633, 0.014], ["N", 0.8252, 0.496, 0.013], ["N", 0.0004, 0.8369, 0.0145], ["N", 0.9976, 0.3399, 0.0128], ["Ga", 0.1666, 0.6668, 0.0548], ["Ga", 0.3358, 0.0011, 0.0551], ["Ga", 0.1678, 0.1672, 0.0584], ["Ga", 0.3369, 0.504, 0.0556], ["Ga", 0.4994, 0.8335, 0.0545], ["Ga", 0.5001, 0.3355, 0.0563], ["Ga", 0.6655, 0.6672, 0.0555], ["Ga", 0.8299, 0.0003, 0.0565], ["Ga", 0.6658, 0.1651, 0.0554], ["Ga", 0.8321, 0.4987, 0.0554], ["Ga", 0.0005, 0.8317, 0.057], ["Ga", 0.9967, 0.3336, 0.0561], ["N", 0.0, 0.5, 0.0696], ["N", 0.1667, 0.8333, 0.0696], ["N", 0.0, 0.0, 0.0696], ["N", 0.1667, 0.3333, 0.0696], ["N", 0.3333, 0.6667, 0.0696], ["N", 0.3333, 0.1667, 0.0696], ["N", 0.5, 0.5, 0.0696], ["N", 0.6667, 0.8333, 0.0696], ["N", 0.5, 0.0, 0.0696], ["N", 0.6667, 0.3333, 0.0696], ["N", 0.8333, 0.6667, 0.0696], ["N", 0.8333, 0.1667, 0.0696], ["Ga", 0.0, 0.5, 0.1116], ["Ga", 0.1667, 0.8333, 0.1116], ["Ga", 0.0, 0.0, 0.1116], ["Ga", 0.1667, 0.3333, 0.1116], ["Ga", 0.3333, 0.6667, 0.1116], ["Ga", 0.3333, 0.1667, 0.1116], ["Ga", 0.5, 0.5, 0.1116], ["Ga", 0.6667, 0.8333, 0.1116], ["Ga", 0.5, 0.0, 0.1116], ["Ga", 0.6667, 0.3333, 0.1116], ["Ga", 0.8333, 0.6667, 0.1116], ["Ga", 0.8333, 0.1667, 0.1116], ["N", 0.1667, 0.6667, 0.1254], ["N", 0.3333, 1.0, 0.1254], ["N", 0.1667, 0.1667, 0.1254], ["N", 0.3333, 0.5, 0.1254], ["N", 0.5, 0.8333, 0.1254], ["N", 0.5, 0.3333, 0.1254], ["N", 0.6667, 0.6667, 0.1254], ["N", 0.8333, 1.0, 0.1254], ["N", 0.6667, 0.1667, 0.1254], ["N", 0.8333, 0.5, 0.1254], ["N", 0.0, 0.8333, 0.1254], ["N", 1.0, 0.3333, 0.1254], ["Ga", 0.1667, 0.6667, 0.1675], ["Ga", 0.3333, 1.0, 0.1675], ["Ga", 0.1667, 0.1667, 0.1675], ["Ga", 0.3333, 0.5, 0.1675], ["Ga", 0.5, 0.8333, 0.1675], ["Ga", 0.5, 0.3333, 0.1675], ["Ga", 0.6667, 0.6667, 0.1675], ["Ga", 0.8333, 1.0, 0.1675], ["Ga", 0.6667, 0.1667, 0.1675], ["Ga", 0.8333, 0.5, 0.1675], ["Ga", 0.0, 0.8333, 0.1675], ["Ga", 1.0, 0.3333, 0.1675], ["N", 0.0, 0.5, 0.1812], ["N", 0.1667, 0.8333, 0.1812], ["N", 0.0, 0.0, 0.1812], ["N", 0.1667, 0.3333, 0.1812], ["N", 0.3333, 0.6667, 0.1812], ["N", 0.3333, 0.1667, 0.1812], ["N", 0.5, 0.5, 0.1812], ["N", 0.6667, 0.8333, 0.1812], ["N", 0.5, 0.0, 0.1812], ["N", 0.6667, 0.3333, 0.1812], ["N", 0.8333, 0.6667, 0.1812], ["N", 0.8333, 0.1667, 0.1812], ["Ga", 0.0, 0.5, 0.2233], ["Ga", 0.1667, 0.8333, 0.2233], ["Ga", 0.0, 0.0, 0.2233], ["Ga", 0.1667, 0.3333, 0.2233], ["Ga", 0.3333, 0.6667, 0.2233], ["Ga", 0.3333, 0.1667, 0.2233], ["Ga", 0.5, 0.5, 0.2233], ["Ga", 0.6667, 0.8333, 0.2233], ["Ga", 0.5, 0.0, 0.2233], ["Ga", 0.6667, 0.3333, 0.2233], ["Ga", 0.8333, 0.6667, 0.2233], ["Ga", 0.8333, 0.1667, 0.2233], ["N", 0.1667, 0.6667, 0.237], ["N", 0.3333, 1.0, 0.237], ["N", 0.1667, 0.1667, 0.237], ["N", 0.3333, 0.5, 0.237], ["N", 0.5, 0.8333, 0.237], ["N", 0.5, 0.3333, 0.237], ["N", 0.6667, 0.6667, 0.237], ["N", 0.8333, 1.0, 0.237], ["N", 0.6667, 0.1667, 0.237], ["N", 0.8333, 0.5, 0.237], ["N", 0.0, 0.8333, 0.237], ["N", 1.0, 0.3333, 0.237], ["H", 0.3333, 1.0, 0.259], ["H", 0.1667, 0.1667, 0.259], ["H", 0.3333, 0.5, 0.259], ["H", 0.5, 0.8333, 0.259], ["H", 0.6667, 0.6667, 0.259], ["H", 0.6667, 0.1667, 0.259], ["H", 0.8333, 0.5, 0.259], ["H", 0.0, 0.8333, 0.259], ["H", 1.0, 0.3333, 0.259], ["N", 0.4863, 0.5109, 0.6457], ["O", 0.7266, 0.2443, 0.7274], ["O", 0.2888, 0.1849, 0.9641], ["O", 0.8023, 0.8092, 0.7514], ["O", 0.4738, 0.1374, 0.6917], ["O", 0.4, 0.2278, 0.9082], ["O", 0.277, 0.9123, 0.9051], ["O", 0.8033, 0.395, 0.909], ["O", 0.7216, 0.7778, 0.8942], ["Lu", 0.2381, 0.8359, 0.8247], ["Lu", 0.3368, 0.3429, 0.9336], ["O", 0.8551, 0.1405, 0.6945], ["Si", 0.6063, 0.6455, 0.8738], ["O", 0.9737, 0.9846, 0.8513], ["N", 0.6914, 0.866, 0.9576], ["Lu", 0.7525, 0.4672, 0.9448], ["O", 0.3071, 0.357, 0.6904], ["Lu", 0.6233, 0.1284, 0.8278], ["Lu", 0.3625, 0.9485, 0.6626], ["O", 0.8744, 0.667, 0.6609], ["N", 0.1704, 0.5034, 0.6298], ["O", 0.9731, 0.9418, 0.7994], ["Lu", 0.3671, 0.1859, 0.7828], ["Lu", 0.8363, 0.7574, 0.8283], ["Lu", 0.353, 0.0236, 0.7286], ["O", 0.599, 0.2906, 0.9638], ["N", 0.5709, 0.009, 0.646], ["N", 0.6639, 0.5331, 0.8646], ["O", 0.852, 0.1581, 0.829], ["Lu", 0.9631, 0.3443, 0.9243], ["O", 0.463, 0.5901, 0.8946], ["Lu", 0.8989, 0.4977, 0.8008], ["N", 0.5414, 0.9521, 0.7263], ["Si", 0.9377, 0.3027, 0.8484], ["Lu", 0.1563, 0.6768, 0.7102], ["O", 0.5156, 0.1203, 0.7644], ["O", 0.7188, 0.0552, 0.7682], ["N", 0.523, 0.9981, 0.9546], ["Lu", 0.7525, 0.6022, 0.7503], ["N", 0.8358, 0.1705, 0.9565], ["O", 0.6341, 0.9631, 0.857], ["N", 0.6576, 0.8333, 0.6894], ["Lu", 0.3108, 0.5256, 0.6652], ["O", 0.1859, 0.8785, 0.9606], ["O", 0.3098, 0.6704, 0.9562], ["Lu", 0.1837, 0.5149, 0.7738], ["O", 0.3462, 0.3832, 0.85], ["O", 0.0055, 0.746, 0.8493], ["N", 0.2638, 0.7232, 0.7511], ["Lu", 0.8511, 0.8209, 0.9324], ["O", 0.49, 0.689, 0.7347], ["Lu", 0.4973, 0.6918, 0.9379], ["O", 0.5279, 0.1293, 0.8658], ["O", 0.5172, 0.4184, 0.767], ["Lu", 0.9365, 0.1518, 0.7879], ["O", 0.3784, 0.7596, 0.8634], ["Lu", 0.4874, 0.9603, 0.8911], ["Lu", 0.5465, 0.4937, 0.8116], ["Lu", 0.9034, 0.4921, 0.6544], ["O", 0.8505, 0.2402, 0.6414], ["N", 0.1549, 0.199, 0.8087], ["O", 0.1773, 0.4166, 0.7321], ["O", 0.2021, 0.883, 0.698], ["Lu", 0.0939, 0.9128, 0.8839], ["Si", 0.6338, 0.1049, 0.7462], ["Lu", 0.4907, 0.3034, 0.8668], ["O", 0.6805, 0.0055, 0.9114], ["O", 0.5998, 0.5111, 0.7078], ["N", 0.1158, 0.6482, 0.7998], ["N", 0.9943, 0.6949, 0.7477], ["Lu", 0.8886, 0.5482, 0.8763], ["O", 0.5127, 0.2752, 0.8196], ["Lu", 0.9476, 0.3173, 0.7256], ["Si", 0.5164, 0.8173, 0.8405], ["Lu", 0.3728, 0.0715, 0.9423], ["O", 0.1646, 0.8216, 0.6412], ["O", 0.8373, 0.6728, 0.9628], ["O", 0.9768, 0.507, 0.9574], ["Si", 0.1418, 0.7501, 0.7694], ["O", 0.1842, 0.3873, 0.9168], ["Lu", 0.4765, 0.8232, 0.7681], ["O", 0.9608, 0.3562, 0.7749], ["Lu", 0.0322, 0.9196, 0.7537], ["O", 0.2119, 0.0156, 0.8384], ["Lu", 0.1341, 0.186, 0.7122], ["N", 0.5046, 0.5209, 0.956], ["O", 0.9819, 0.4785, 0.694], ["Lu", 0.0383, 0.8794, 0.6683], ["N", 0.332, 0.484, 0.7974], ["Lu", 0.8371, 0.0169, 0.8805], ["O", 0.9783, 0.1357, 0.7449], ["O", 0.9986, 0.0234, 0.645], ["Lu", 0.7937, 0.9571, 0.7245], ["Lu", 0.1385, 0.7053, 0.933], ["O", 0.9882, 0.961, 0.7065], ["O", 0.9669, 0.7267, 0.9098], ["Lu", 0.2467, 0.5151, 0.8797], ["Lu", 0.4646, 0.3201, 0.671], ["O", 0.338, 0.1386, 0.6446], ["Si", 0.5043, 0.7969, 0.7061], ["N", 0.855, 0.3905, 0.8412], ["N", 0.2656, 0.155, 0.7397], ["N", 0.2195, 0.9252, 0.7791], ["Si", 0.2412, 0.3634, 0.823], ["N", 0.4669, 0.8874, 0.813], ["O", 0.0937, 0.5621, 0.8951], ["N", 0.768, 0.5943, 0.7974], ["O", 0.1138, 0.387, 0.84], ["N", 0.3541, 0.7244, 0.6861], ["Lu", 0.4122, 0.4592, 0.7339], ["Lu", 0.68, 0.1834, 0.6766], ["Si", 0.0891, 0.0412, 0.8248], ["O", 0.9893, 0.9976, 0.9088], ["O", 0.7365, 0.8078, 0.6356], ["O", 0.9337, 0.244, 0.8809], ["Lu", 0.6729, 0.6589, 0.6704], ["Lu", 0.7897, 0.002, 0.6557], ["O", 0.6778, 0.3534, 0.65], ["Si", 0.6871, 0.0196, 0.9469], ["N", 0.5943, 0.7134, 0.8399]]}, "structure_after_r2scan": {"lattice_angstrom": [[9.567, 5.524, 0.0], [-9.567, 5.524, 0.0], [0.0, 0.0, 46.527]], "sites_fractional": [["Ga", 0.0291, 0.501, 0.5987], ["Ga", 0.1695, 0.834, 0.6014], ["Ga", 0.9991, 0.0078, 0.6049], ["Ga", 0.1684, 0.347, 0.6024], ["Ga", 0.3207, 0.6507, 0.6019], ["Ga", 0.331, 0.1571, 0.6052], ["Ga", 0.4967, 0.4959, 0.6049], ["Ga", 0.6665, 0.8173, 0.6002], ["Ga", 0.5154, 0.9977, 0.6063], ["Ga", 0.6631, 0.3287, 0.606], ["Ga", 0.8373, 0.6703, 0.6067], ["Ga", 0.8344, 0.1811, 0.6028], ["N", 0.173, 0.6749, 0.5857], ["N", 0.3419, 0.9974, 0.59], ["N", 0.1691, 0.1726, 0.5915], ["N", 0.3388, 0.4984, 0.5868], ["N", 0.4973, 0.8217, 0.5907], ["N", 0.4996, 0.3286, 0.5912], ["N", 0.6689, 0.6511, 0.5879], ["N", 0.8292, 0.0044, 0.5907], ["N", 0.6651, 0.1691, 0.5891], ["N", 0.845, 0.4987, 0.5947], ["N", 0.9995, 0.8377, 0.5909], ["N", 0.9998, 0.3266, 0.5854], ["Ga", 0.1684, 0.6688, 0.5452], ["Ga", 0.3357, 0.0003, 0.5481], ["Ga", 0.1675, 0.1681, 0.5484], ["Ga", 0.3346, 0.4999, 0.5462], ["Ga", 0.4987, 0.832, 0.548], ["Ga", 0.4998, 0.3328, 0.5486], ["Ga", 0.6664, 0.6632, 0.5469], ["Ga", 0.8336, 0.0019, 0.548], ["Ga", 0.6657, 0.1669, 0.5475], ["Ga", 0.8339, 0.4998, 0.5487], ["Ga", 0.999, 0.8337, 0.5481], ["Ga", 0.9998, 0.3313, 0.5451], ["N", 0.0, 0.5, 0.5335], ["N", 0.1667, 0.8333, 0.5335], ["N", 0.0, 0.0, 0.5335], ["N", 0.1667, 0.3333, 0.5335], ["N", 0.3333, 0.6667, 0.5335], ["N", 0.3333, 0.1667, 0.5335], ["N", 0.5, 0.5, 0.5335], ["N", 0.6667, 0.8333, 0.5335], ["N", 0.5, 0.0, 0.5335], ["N", 0.6667, 0.3333, 0.5335], ["N", 0.8333, 0.6667, 0.5335], ["N", 0.8333, 0.1667, 0.5335], ["Ga", 0.0, 0.5, 0.4914], ["Ga", 0.1667, 0.8333, 0.4914], ["Ga", 0.0, 0.0, 0.4914], ["Ga", 0.1667, 0.3333, 0.4914], ["Ga", 0.3333, 0.6667, 0.4914], ["Ga", 0.3333, 0.1667, 0.4914], ["Ga", 0.5, 0.5, 0.4914], ["Ga", 0.6667, 0.8333, 0.4914], ["Ga", 0.5, 0.0, 0.4914], ["Ga", 0.6667, 0.3333, 0.4914], ["Ga", 0.8333, 0.6667, 0.4914], ["Ga", 0.8333, 0.1667, 0.4914], ["N", 0.1667, 0.6667, 0.4776], ["N", 0.3333, 1.0, 0.4776], ["N", 0.1667, 0.1667, 0.4776], ["N", 0.3333, 0.5, 0.4776], ["N", 0.5, 0.8333, 0.4776], ["N", 0.5, 0.3333, 0.4776], ["N", 0.6667, 0.6667, 0.4776], ["N", 0.8333, 1.0, 0.4776], ["N", 0.6667, 0.1667, 0.4776], ["N", 0.8333, 0.5, 0.4776], ["N", 0.0, 0.8333, 0.4776], ["N", 1.0, 0.3333, 0.4776], ["Ga", 0.1667, 0.6667, 0.4356], ["Ga", 0.3333, 1.0, 0.4356], ["Ga", 0.1667, 0.1667, 0.4356], ["Ga", 0.3333, 0.5, 0.4356], ["Ga", 0.5, 0.8333, 0.4356], ["Ga", 0.5, 0.3333, 0.4356], ["Ga", 0.6667, 0.6667, 0.4356], ["Ga", 0.8333, 1.0, 0.4356], ["Ga", 0.6667, 0.1667, 0.4356], ["Ga", 0.8333, 0.5, 0.4356], ["Ga", 0.0, 0.8333, 0.4356], ["Ga", 1.0, 0.3333, 0.4356], ["N", 0.0, 0.5, 0.4218], ["N", 0.1667, 0.8333, 0.4218], ["N", 0.0, 0.0, 0.4218], ["N", 0.1667, 0.3333, 0.4218], ["N", 0.3333, 0.6667, 0.4218], ["N", 0.3333, 0.1667, 0.4218], ["N", 0.5, 0.5, 0.4218], ["N", 0.6667, 0.8333, 0.4218], ["N", 0.5, 0.0, 0.4218], ["N", 0.6667, 0.3333, 0.4218], ["N", 0.8333, 0.6667, 0.4218], ["N", 0.8333, 0.1667, 0.4218], ["Ga", 0.0, 0.5, 0.3798], ["Ga", 0.1667, 0.8333, 0.3798], ["Ga", 0.0, 0.0, 0.3798], ["Ga", 0.1667, 0.3333, 0.3798], ["Ga", 0.3333, 0.6667, 0.3798], ["Ga", 0.3333, 0.1667, 0.3798], ["Ga", 0.5, 0.5, 0.3798], ["Ga", 0.6667, 0.8333, 0.3798], ["Ga", 0.5, 0.0, 0.3798], ["Ga", 0.6667, 0.3333, 0.3798], ["Ga", 0.8333, 0.6667, 0.3798], ["Ga", 0.8333, 0.1667, 0.3798], ["N", 0.1667, 0.6667, 0.366], ["N", 0.3333, 1.0, 0.366], ["N", 0.1667, 0.1667, 0.366], ["N", 0.3333, 0.5, 0.366], ["N", 0.5, 0.8333, 0.366], ["N", 0.5, 0.3333, 0.366], ["N", 0.6667, 0.6667, 0.366], ["N", 0.8333, 1.0, 0.366], ["N", 0.6667, 0.1667, 0.366], ["N", 0.8333, 0.5, 0.366], ["N", 0.0, 0.8333, 0.366], ["N", 1.0, 0.3333, 0.366], ["H", 0.3333, 1.0, 0.3441], ["H", 0.1667, 0.1667, 0.3441], ["H", 0.3333, 0.5, 0.3441], ["H", 0.5, 0.8333, 0.3441], ["H", 0.6667, 0.6667, 0.3441], ["H", 0.6667, 0.1667, 0.3441], ["H", 0.8333, 0.5, 0.3441], ["H", 0.0, 0.8333, 0.3441], ["H", 1.0, 0.3333, 0.3441], ["Ga", 0.9956, 0.5024, 0.9983], ["Ga", 0.1695, 0.8412, 0.9991], ["Ga", 0.996, 0.0009, 0.0078], ["Ga", 0.1663, 0.3378, 0.0068], ["Ga", 0.329, 0.6698, 0.9962], ["Ga", 0.333, 0.1743, 0.001], ["Ga", 0.5038, 0.5037, 0.9965], ["Ga", 0.6666, 0.833, 0.9977], ["Ga", 0.5047, 0.9997, 0.996], ["Ga", 0.6526, 0.3222, 0.0015], ["Ga", 0.83, 0.6663, 0.0023], ["Ga", 0.8325, 0.1693, 0.9967], ["N", 0.1633, 0.6689, 0.0123], ["N", 0.3386, 0.0067, 0.0127], ["N", 0.163, 0.1688, 0.0154], ["N", 0.3335, 0.5051, 0.0126], ["N", 0.4968, 0.8307, 0.0124], ["N", 0.4948, 0.3384, 0.0152], ["N", 0.6652, 0.6694, 0.0142], ["N", 0.8305, 0.0023, 0.0142], ["N", 0.6665, 0.1629, 0.014], ["N", 0.828, 0.4954, 0.0137], ["N", 0.0015, 0.8362, 0.0145], ["N", 0.9979, 0.3366, 0.0129], ["Ga", 0.1669, 0.6667, 0.0546], ["Ga", 0.3359, 0.001, 0.0548], ["Ga", 0.168, 0.1672, 0.0577], ["Ga", 0.3367, 0.5038, 0.0553], ["Ga", 0.4994, 0.8334, 0.0543], ["Ga", 0.5, 0.3352, 0.056], ["Ga", 0.6655, 0.6672, 0.0554], ["Ga", 0.8299, 0.9999, 0.0561], ["Ga", 0.6657, 0.165, 0.0552], ["Ga", 0.8323, 0.4985, 0.0555], ["Ga", 0.0007, 0.8319, 0.0567], ["Ga", 0.997, 0.3334, 0.0557], ["N", 0.0, 0.5, 0.0696], ["N", 0.1667, 0.8333, 0.0696], ["N", 0.0, 0.0, 0.0696], ["N", 0.1667, 0.3333, 0.0696], ["N", 0.3333, 0.6667, 0.0696], ["N", 0.3333, 0.1667, 0.0696], ["N", 0.5, 0.5, 0.0696], ["N", 0.6667, 0.8333, 0.0696], ["N", 0.5, 0.0, 0.0696], ["N", 0.6667, 0.3333, 0.0696], ["N", 0.8333, 0.6667, 0.0696], ["N", 0.8333, 0.1667, 0.0696], ["Ga", 0.0, 0.5, 0.1116], ["Ga", 0.1667, 0.8333, 0.1116], ["Ga", 0.0, 0.0, 0.1116], ["Ga", 0.1667, 0.3333, 0.1116], ["Ga", 0.3333, 0.6667, 0.1116], ["Ga", 0.3333, 0.1667, 0.1116], ["Ga", 0.5, 0.5, 0.1116], ["Ga", 0.6667, 0.8333, 0.1116], ["Ga", 0.5, 0.0, 0.1116], ["Ga", 0.6667, 0.3333, 0.1116], ["Ga", 0.8333, 0.6667, 0.1116], ["Ga", 0.8333, 0.1667, 0.1116], ["N", 0.1667, 0.6667, 0.1254], ["N", 0.3333, 1.0, 0.1254], ["N", 0.1667, 0.1667, 0.1254], ["N", 0.3333, 0.5, 0.1254], ["N", 0.5, 0.8333, 0.1254], ["N", 0.5, 0.3333, 0.1254], ["N", 0.6667, 0.6667, 0.1254], ["N", 0.8333, 1.0, 0.1254], ["N", 0.6667, 0.1667, 0.1254], ["N", 0.8333, 0.5, 0.1254], ["N", 0.0, 0.8333, 0.1254], ["N", 1.0, 0.3333, 0.1254], ["Ga", 0.1667, 0.6667, 0.1675], ["Ga", 0.3333, 1.0, 0.1675], ["Ga", 0.1667, 0.1667, 0.1675], ["Ga", 0.3333, 0.5, 0.1675], ["Ga", 0.5, 0.8333, 0.1675], ["Ga", 0.5, 0.3333, 0.1675], ["Ga", 0.6667, 0.6667, 0.1675], ["Ga", 0.8333, 1.0, 0.1675], ["Ga", 0.6667, 0.1667, 0.1675], ["Ga", 0.8333, 0.5, 0.1675], ["Ga", 0.0, 0.8333, 0.1675], ["Ga", 1.0, 0.3333, 0.1675], ["N", 0.0, 0.5, 0.1812], ["N", 0.1667, 0.8333, 0.1812], ["N", 0.0, 0.0, 0.1812], ["N", 0.1667, 0.3333, 0.1812], ["N", 0.3333, 0.6667, 0.1812], ["N", 0.3333, 0.1667, 0.1812], ["N", 0.5, 0.5, 0.1812], ["N", 0.6667, 0.8333, 0.1812], ["N", 0.5, 0.0, 0.1812], ["N", 0.6667, 0.3333, 0.1812], ["N", 0.8333, 0.6667, 0.1812], ["N", 0.8333, 0.1667, 0.1812], ["Ga", 0.0, 0.5, 0.2233], ["Ga", 0.1667, 0.8333, 0.2233], ["Ga", 0.0, 0.0, 0.2233], ["Ga", 0.1667, 0.3333, 0.2233], ["Ga", 0.3333, 0.6667, 0.2233], ["Ga", 0.3333, 0.1667, 0.2233], ["Ga", 0.5, 0.5, 0.2233], ["Ga", 0.6667, 0.8333, 0.2233], ["Ga", 0.5, 0.0, 0.2233], ["Ga", 0.6667, 0.3333, 0.2233], ["Ga", 0.8333, 0.6667, 0.2233], ["Ga", 0.8333, 0.1667, 0.2233], ["N", 0.1667, 0.6667, 0.237], ["N", 0.3333, 1.0, 0.237], ["N", 0.1667, 0.1667, 0.237], ["N", 0.3333, 0.5, 0.237], ["N", 0.5, 0.8333, 0.237], ["N", 0.5, 0.3333, 0.237], ["N", 0.6667, 0.6667, 0.237], ["N", 0.8333, 1.0, 0.237], ["N", 0.6667, 0.1667, 0.237], ["N", 0.8333, 0.5, 0.237], ["N", 0.0, 0.8333, 0.237], ["N", 1.0, 0.3333, 0.237], ["H", 0.3333, 1.0, 0.259], ["H", 0.1667, 0.1667, 0.259], ["H", 0.3333, 0.5, 0.259], ["H", 0.5, 0.8333, 0.259], ["H", 0.6667, 0.6667, 0.259], ["H", 0.6667, 0.1667, 0.259], ["H", 0.8333, 0.5, 0.259], ["H", 0.0, 0.8333, 0.259], ["H", 1.0, 0.3333, 0.259], ["N", 0.4696, 0.493, 0.6451], ["O", 0.7026, 0.209, 0.7315], ["O", 0.2953, 0.178, 0.9629], ["O", 0.7799, 0.7806, 0.751], ["O", 0.4604, 0.1119, 0.6919], ["O", 0.398, 0.2036, 0.9061], ["O", 0.2708, 0.8913, 0.9043], ["O", 0.8076, 0.3751, 0.9095], ["O", 0.6953, 0.7487, 0.8966], ["Lu", 0.2089, 0.8003, 0.8239], ["Lu", 0.3524, 0.3385, 0.9314], ["O", 0.8289, 0.1169, 0.6938], ["Si", 0.5985, 0.6099, 0.8753], ["O", 0.9617, 0.9527, 0.8523], ["N", 0.6853, 0.8565, 0.9572], ["Lu", 0.7673, 0.467, 0.9436], ["O", 0.2837, 0.3265, 0.6887], ["Lu", 0.6147, 0.0668, 0.8247], ["Lu", 0.3543, 0.9147, 0.6643], ["O", 0.8646, 0.6547, 0.6496], ["N", 0.1603, 0.4972, 0.6303], ["O", 0.9492, 0.9173, 0.7994], ["Lu", 0.3222, 0.1287, 0.7876], ["Lu", 0.8209, 0.7207, 0.8298], ["Lu", 0.334, 0.0082, 0.7289], ["O", 0.6122, 0.2996, 0.9636], ["N", 0.5681, 0.999, 0.6459], ["N", 0.6709, 0.5109, 0.8665], ["O", 0.847, 0.1283, 0.8318], ["Lu", 0.9645, 0.3278, 0.925], ["O", 0.4537, 0.5345, 0.896], ["Lu", 0.8772, 0.4588, 0.8007], ["N", 0.5453, 0.9171, 0.7312], ["Si", 0.9322, 0.2802, 0.8492], ["Lu", 0.133, 0.6551, 0.7104], ["O", 0.4809, 0.0793, 0.7658], ["O", 0.6912, 0.046, 0.7785], ["N", 0.522, 0.996, 0.9548], ["Lu", 0.737, 0.5749, 0.7504], ["N", 0.834, 0.1589, 0.9569], ["O", 0.6254, 0.9261, 0.8564], ["N", 0.6355, 0.8014, 0.6885], ["Lu", 0.2958, 0.5064, 0.6658], ["O", 0.1828, 0.8642, 0.9603], ["O", 0.3121, 0.6655, 0.9559], ["Lu", 0.163, 0.4812, 0.7727], ["O", 0.3317, 0.3586, 0.8499], ["O", 0.0058, 0.7252, 0.8498], ["N", 0.2444, 0.6931, 0.7506], ["Lu", 0.8384, 0.8036, 0.9327], ["O", 0.4597, 0.646, 0.733], ["Lu", 0.496, 0.6793, 0.9358], ["O", 0.5145, 0.0957, 0.8606], ["O", 0.5261, 0.4234, 0.7641], ["Lu", 0.9193, 0.1234, 0.7884], ["O", 0.3833, 0.7224, 0.87], ["Lu", 0.4811, 0.9412, 0.8899], ["Lu", 0.5289, 0.4679, 0.8088], ["Lu", 0.8999, 0.4623, 0.6523], ["O", 0.8492, 0.2458, 0.6409], ["N", 0.1337, 0.1734, 0.8092], ["O", 0.151, 0.379, 0.7308], ["O", 0.1856, 0.8639, 0.6977], ["Lu", 0.0836, 0.889, 0.8845], ["Si", 0.6104, 0.0706, 0.7509], ["Lu", 0.4907, 0.2785, 0.8646], ["O", 0.6771, 0.998, 0.911], ["O", 0.5775, 0.4759, 0.7038], ["N", 0.0921, 0.6144, 0.7985], ["N", 0.9796, 0.6697, 0.7454], ["Lu", 0.8885, 0.5248, 0.8765], ["O", 0.4818, 0.2588, 0.8175], ["Lu", 0.9225, 0.2887, 0.726], ["Si", 0.5009, 0.7721, 0.843], ["Lu", 0.3626, 0.0513, 0.9409], ["O", 0.1636, 0.8106, 0.6406], ["O", 0.8434, 0.669, 0.9637], ["O", 0.981, 0.4979, 0.9579], ["Si", 0.1203, 0.7175, 0.7685], ["O", 0.1839, 0.3669, 0.9191], ["Lu", 0.4495, 0.7727, 0.7695], ["O", 0.9423, 0.3251, 0.7749], ["Lu", 0.0078, 0.8866, 0.7537], ["O", 0.1998, 0.9947, 0.834], ["Lu", 0.1148, 0.162, 0.7131], ["N", 0.5036, 0.518, 0.9568], ["O", 0.9559, 0.4534, 0.694], ["Lu", 0.0309, 0.8677, 0.6658], ["N", 0.3157, 0.4562, 0.796], ["Lu", 0.83, 0.9996, 0.8803], ["O", 0.9469, 0.1043, 0.7445], ["O", 0.9883, 0.0129, 0.6446], ["Lu", 0.7732, 0.926, 0.7232], ["Lu", 0.1407, 0.6895, 0.9325], ["O", 0.9713, 0.9356, 0.7051], ["O", 0.9589, 0.705, 0.9103], ["Lu", 0.2417, 0.4834, 0.8803], ["Lu", 0.4482, 0.2992, 0.67], ["O", 0.3241, 0.1207, 0.6438], ["Si", 0.4871, 0.7671, 0.7072], ["N", 0.8513, 0.3684, 0.842], ["N", 0.2503, 0.1381, 0.7414], ["N", 0.1907, 0.8903, 0.7788], ["Si", 0.2282, 0.3393, 0.8227], ["N", 0.4405, 0.8318, 0.8154], ["O", 0.0944, 0.5417, 0.8962], ["N", 0.7601, 0.5704, 0.7974], ["O", 0.1056, 0.3674, 0.8399], ["N", 0.3402, 0.713, 0.6865], ["Lu", 0.3946, 0.4223, 0.733], ["Lu", 0.6672, 0.1723, 0.6768], ["Si", 0.0669, 0.0139, 0.8246], ["O", 0.9771, 0.9748, 0.9086], ["O", 0.7259, 0.7928, 0.6354], ["O", 0.9377, 0.2269, 0.8819], ["Lu", 0.6587, 0.6338, 0.6688], ["Lu", 0.7684, 0.9793, 0.656], ["O", 0.6673, 0.3414, 0.649], ["Si", 0.6828, 0.0111, 0.9466], ["N", 0.5808, 0.6723, 0.8413]]}, "definitions": "The barrier for holes is the channel's valence edge less the insulator's, and that for electrons is the insulator's conduction edge less the channel's. By our own rule, the glass's valence edge passes over one filled level for every 20 anions, which in oxides usually puts it 0.2 to 0.7 eV under the highest, and with nitrogen can put it further. Its conduction edge passes over up to as many empty levels that are spread over fewer than ten atoms.", "run_times": ["r²SCAN and HSE06 on the channel's crystal (4 atoms): 11 s on 16 vCPUs (Intel Xeon).", "melt, quench and vibrations of the glass with PET-MAD, 6 runs (105 atoms): 986 to 1,504 s each on 4 vCPUs (Intel Xeon).", "r²SCAN relaxation of the glass in the DFT code, 6 runs (105 atoms): 162 to 919 s each on 16 vCPUs (AMD EPYC, Intel Xeon).", "levels of the glass in the DFT code, once with HSE06 and twice with dielectric-dependent PBE0, 6 runs (105 atoms): 546 to 1,003 s each on 16 vCPUs (AMD EPYC, Intel Xeon).", "melt and quench of the insulator on the channel with PET-MAD, 10 runs (288 atoms): 744 to 1,482 s each on 16 vCPUs (AMD EPYC, Intel Xeon).", "r²SCAN relaxation of the stack in the DFT code, 10 runs (378 atoms): 532 to 1,334 s each on 16 vCPUs (AMD EPYC, Intel Xeon)."]}